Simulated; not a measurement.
{"series": "Binding of Cl⁻, to give V(III) with n × chloride, at a net charge of +3 − n", "what_changes": "the number of ligands, n", "about": "These values are gathered from the members' own records, and the series may have further members that aren't given here. A pair of members is compared in the methods that have both. The methods disagree on it if two put it in opposite orders, each by more than any stated margin, and it's otherwise too close to tell if one is within that margin. Signs are counted likewise. A percentage is null where the mean size is within the margin. Agreement between methods doesn't show that they're right.", "quantities": [{"quantity": "log₁₀ K of binding, with 12 outer waters", "methods_and_checks": ["Single points in def2-TZVPD and SMD water, with any CCSD(T) in a local approximation (DLPNO) and near its basis limit, on B3LYP-D4's structures and vibrations of the lowest forms that a learned potential proposed, at 25 °C. Any CCSD(T) has ωB97M-V's outer waters. All methods share their arrangements, which scatter by about 6 kJ/mol a solute, so small differences between members may be chance. Against 553 binding constants that were measured, or follow from measured constants, ωB97M-V's values with 12 outer waters were 2.5 powers of ten off on average (50% of their mean size), with a mean error of +1.8. The other methods' average misses were: PBE0-D3(BJ) 3.3, r²SCAN-D4 2.9, CCSD(T) 2.5 (on 131). Between like-charged cases that differ only in the ion or the ligand, the 2741 changes were off by 67% of their measured mean size, and 92% of the 1754 of a power of ten or more had the right sign. Within one oxidation state, the 2708 changes were off by 67% of their measured mean size, and 92% of the 1736 of a power of ten or more had the right sign. The check of ωB97M-V, whose marks were 2 powers of ten, 50% and 85%, was missed."], "members": [{"member": "n = 1", "note": "[V(H₂O)₆]³⁺ + Cl⁻ ⇌ [VCl(H₂O)₅]²⁺ + H₂O.", "ωB97M-V": -1.9, "PBE0-D3(BJ)": -0.9, "r²SCAN-D4": -1.2}, {"member": "n = 2", "note": "[VCl(H₂O)₅]²⁺ + Cl⁻ ⇌ [VCl₂(H₂O)₄]⁺ + H₂O.", "ωB97M-V": -1.5, "PBE0-D3(BJ)": -2.2, "r²SCAN-D4": -1.5}], "agreement": {"margin": 0.5, "all methods": {"on_each_member's_sign": {"agree": 2, "disagree": 0}, "on_each_pair's_order": {"agree": 0, "disagree": 0, "too_close_to_tell": 1}}, "PBE0-D3(BJ) against ωB97M-V": {"on_each_member's_sign": {"agree": 2, "disagree": 0}, "on_each_pair's_order": {"agree": 0, "disagree": 0, "too_close_to_tell": 1}, "mean_difference": 0.15, "mean_absolute_difference_as_percent_of_the_mean_size": 50.0, "mean_absolute_difference_in_changes_between_members_as_percent_of_their_mean_size": null}, "r²SCAN-D4 against ωB97M-V": {"on_each_member's_sign": {"agree": 2, "disagree": 0}, "on_each_pair's_order": {"agree": 0, "disagree": 0, "too_close_to_tell": 1}, "mean_difference": 0.35, "mean_absolute_difference_as_percent_of_the_mean_size": 20.6, "mean_absolute_difference_in_changes_between_members_as_percent_of_their_mean_size": null}}}, {"quantity": "log₁₀ K of binding, with no outer waters", "methods_and_checks": ["Single points in def2-TZVPD and SMD water, with any CCSD(T) in a local approximation (DLPNO) and near its basis limit, on B3LYP-D4's structures and vibrations of the lowest forms that a learned potential proposed, at 25 °C. Each species' form was chosen by ωB97M-V, allowing for outer waters, and so needn't be its lowest without them, or in another method. Against 553 binding constants that were measured, or follow from measured constants, ωB97M-V's values with no outer waters were 9.3 powers of ten off on average (185% of their mean size), with a mean error of +9.3. The other methods' average misses were: PBE0-D3(BJ) 10.0, r²SCAN-D4 10.1, LC-ωPBE-D3(BJ) 10.4, CCSD(T) 9.1 (on 188). Between like-charged cases that differ only in the ion or the ligand, the 2741 changes were off by 121% of their measured mean size, and 93% of the 1754 of a power of ten or more had the right sign. Within one oxidation state, the 2708 changes were off by 120% of their measured mean size, and 93% of the 1736 of a power of ten or more had the right sign. The check of ωB97M-V, whose marks were 2 powers of ten, 50% and 85%, was missed."], "members": [{"member": "n = 1", "note": "[V(H₂O)₆]³⁺ + Cl⁻ ⇌ [VCl(H₂O)₅]²⁺ + H₂O.", "ωB97M-V": 11.1, "PBE0-D3(BJ)": 12.1, "r²SCAN-D4": 12.7, "LC-ωPBE-D3(BJ)": 11.7}, {"member": "n = 2", "note": "[VCl(H₂O)₅]²⁺ + Cl⁻ ⇌ [VCl₂(H₂O)₄]⁺ + H₂O.", "ωB97M-V": 7.9, "PBE0-D3(BJ)": 8.7, "r²SCAN-D4": 8.7, "LC-ωPBE-D3(BJ)": 8.4}], "agreement": {"margin": 0.5, "all methods": {"on_each_member's_sign": {"agree": 2, "disagree": 0}, "on_each_pair's_order": {"agree": 1, "disagree": 0}}, "PBE0-D3(BJ) against ωB97M-V": {"on_each_member's_sign": {"agree": 2, "disagree": 0}, "on_each_pair's_order": {"agree": 1, "disagree": 0}, "mean_difference": 0.9, "mean_absolute_difference_as_percent_of_the_mean_size": 9.5, "mean_absolute_difference_in_changes_between_members_as_percent_of_their_mean_size": 6.3}, "r²SCAN-D4 against ωB97M-V": {"on_each_member's_sign": {"agree": 2, "disagree": 0}, "on_each_pair's_order": {"agree": 1, "disagree": 0}, "mean_difference": 1.2, "mean_absolute_difference_as_percent_of_the_mean_size": 12.6, "mean_absolute_difference_in_changes_between_members_as_percent_of_their_mean_size": 25.0}, "LC-ωPBE-D3(BJ) against ωB97M-V": {"on_each_member's_sign": {"agree": 2, "disagree": 0}, "on_each_pair's_order": {"agree": 1, "disagree": 0}, "mean_difference": 0.55, "mean_absolute_difference_as_percent_of_the_mean_size": 5.8, "mean_absolute_difference_in_changes_between_members_as_percent_of_their_mean_size": 3.1}}}, {"quantity": "the product's shortest bond from the centre to that ligand, in Å", "methods_and_checks": ["B3LYP-D4 in C-PCM water, with no outer waters. Each species' form was chosen by ωB97M-V, allowing for outer waters, and so needn't be its lowest without them, or in another method."], "members": [{"member": "n = 1", "note": "In [VCl(H₂O)₅]²⁺.", "B3LYP-D4": 2.29}, {"member": "n = 2", "note": "In [VCl₂(H₂O)₄]⁺.", "B3LYP-D4": 2.338}]}]}